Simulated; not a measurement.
{"formula": "Y4ZnAl3", "space_group": "Imm2", "property": "plasma frequency and Fermi velocity", "method": {"name": "r²SCAN", "program": "The DFT code and BoltzTraP2 26.3.1", "known_error": "In our tests on 28 metals, its plasma frequencies missed the measured ones by 13% in the median and were mostly too high, most of all in the magnets Fe and FeSn, at 1.7 and 2.6 times the measured."}, "notes": ["BoltzTraP2 interpolated the bands from 507 irreducible k-points. The sums over the Fermi surface are at 300 K, without spin–orbit coupling. The plasma frequency is Drude's, unscreened. All electrons are taken to have one mean free path λ, which isn't calculated. Correlations that make electrons heavier are left out.", "These are the figures of the magnetic order that is given, and can change much with that order."], "caution": "The crystal's structure or ground state is in some doubt; see the notes after the results.", "structure": {"cell": {"a": 4.052, "b": 4.398, "c": 22.444}, "sites": [["Y", "2a", 0, 0, 0], ["Y", "2a", 0, 0, 0.3951], ["Y", "2b", 0, 0.5, 0.1458], ["Y", "2b", 0, 0.5, 0.7533], ["Zn", "2a", 0, 0, 0.5384], ["Al", "2a", 0, 0, 0.8599], ["Al", "2b", 0, 0.5, 0.2873], ["Al", "2b", 0, 0.5, 0.6079]], "relaxed_in": "r²SCAN", "starting_structure": "a calculated one, made by putting other elements into a structure from the Materials Project or the Crystallography Open Database and relaxing it with the learned potential PET-OMat"}, "values": {"plasma_frequency_eV": 2.75, "rms_fermi_velocity_1e5_m_per_s": 3.31, "resistivity_times_mean_free_path_1e-16_ohm_m2": 22.9, "lowest_plasma_frequency_eV": 1.47, "highest_plasma_frequency_eV": 3.87, "resistivity_times_mean_free_path_along_best_axis_1e-16_ohm_m2": 12.4, "resistivity_times_mean_free_path_along_worst_axis_1e-16_ohm_m2": 65.6, "spin_polarisation_of_current_percent": 12}, "ground_state": {"method": "r²SCAN", "program": "dft", "energy_above_hull_meV_per_atom": 24, "magnetic_order": "ferromagnetic", "kind_of_order_is_decided_in_this_method": false}, "notes_on_the_results": {"notes": ["The plasma frequency is 3.87 eV along a, 2.36 along b and 1.47 along c, with a root mean square of 2.75.", "The resistivity times λ is 12.4 × 10⁻¹⁶ Ω m² along a, 28.5 along b and 65.6 along c, with a harmonic mean of 22.9.", "The mean plasma frequency is 2.05 eV for the majority spin and 1.83 eV for the minority spin, which add in squares. In these sums the two spins have 0.45 and 0.21 states per eV and atom, with root-mean-square velocities of 3.00 and 3.90 × 10⁵ m/s. With one relaxation time, the current's spin polarisation is 12%, in favour of the majority spin.", "The remaining notes are on the crystal's structure and ground state.", "The magnetic order is undecided, since a rougher run with opposed spins, which are slight within the atomic spheres, ended near or below parallel spins and wasn't followed up. DFT often gives a metal weak moments that the real one lacks, so this one's may not be real."]}, "run_times": {"this_property": ["r²SCAN single point with band energies, 5 runs (8 atoms, 480 k-points, spin-polarised): from 20 s (bands at 186 k-points) to 49 s (bands at 82 k-points) on 16 vCPUs, summing to 2.5 min.", "BoltzTraP2, band interpolation and Boltzmann transport, 3 runs (8 atoms, 16 bands): from 4 s (82 irreducible k-points) to 7 s (507 irreducible k-points) on 4 vCPUs (AMD EPYC), summing to 16 s.", "Together these used 41 vCPU-minutes."]}}